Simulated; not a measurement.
{"formula": "Sr4HgI8", "space_group": "Cm", "property": "electric field gradients and quadrupole couplings", "method": {"name": "r²SCAN+rVV10", "program": "dft", "known_error": "These runs use's own PAW data, which differ from the ground state's."}, "notes": ["The gradients are for atoms at rest. Vzz is the tensor's principal value of largest size. A coupling is the size of eQVzz/h, for the isotope's tabulated quadrupole moment Q (Stone, IAEA, INDC(NDS)-0833, 2021). A site's number counts its element's sites in the structure's order.", "Spin–orbit coupling is left out, which can move the gradients at and beside Hg and I. In our tests it moved some heavy elements' by next to nothing, and Bi's in Bi₂Se₃ by over half.", "We haven't compared a gradient at Hg with measurement, so the known error doesn't cover it.", "The remaining notes are on the crystal's structure and ground state.", "The gap of a halide in r²SCAN+rVV10 is typically 25 to 35% too narrow, by our tests."], "caution": "Some of these results are doubtful; see the notes after them.", "values": {"sites": {"Sr1": {"Vzz_1e21_V_per_m2": 0.67, "asymmetry": 0.49, "isotope": "87Sr", "quadrupole_coupling_size_MHz": 4.94, "highest_NQR_line_MHz": 0.808}, "Sr2": {"Vzz_1e21_V_per_m2": -0.6, "asymmetry": 0.42, "isotope": "87Sr", "quadrupole_coupling_size_MHz": 4.45, "highest_NQR_line_MHz": 0.732}, "Sr3": {"Vzz_1e21_V_per_m2": -0.62, "asymmetry": 0.38, "isotope": "87Sr", "quadrupole_coupling_size_MHz": 4.57, "highest_NQR_line_MHz": 0.752}, "Sr4": {"Vzz_1e21_V_per_m2": 0.67, "asymmetry": 0.71, "isotope": "87Sr", "quadrupole_coupling_size_MHz": 4.96, "highest_NQR_line_MHz": 0.792}, "Hg": {"Vzz_1e21_V_per_m2": -1.43, "asymmetry": 0.1, "isotope": "201Hg", "quadrupole_coupling_size_MHz": 13.4, "highest_NQR_line_MHz": 6.69}, "I1": {"Vzz_1e21_V_per_m2": -1.65, "asymmetry": 0.57, "isotope": "127I", "quadrupole_coupling_size_MHz": 27.5, "highest_NQR_line_MHz": 7.8}, "I2": {"Vzz_1e21_V_per_m2": -1.35, "asymmetry": 0.82, "isotope": "127I", "quadrupole_coupling_size_MHz": 22.5, "highest_NQR_line_MHz": 6.13}, "I3": {"Vzz_1e21_V_per_m2": -10.5, "asymmetry": 0.64, "isotope": "127I", "quadrupole_coupling_size_MHz": 175, "highest_NQR_line_MHz": 49.1}, "I4": {"Vzz_1e21_V_per_m2": -10.7, "asymmetry": 0.64, "isotope": "127I", "quadrupole_coupling_size_MHz": 179, "highest_NQR_line_MHz": 50.2}, "I5": {"Vzz_1e21_V_per_m2": 1.24, "asymmetry": 0.83, "isotope": "127I", "quadrupole_coupling_size_MHz": 20.7, "highest_NQR_line_MHz": 5.63}, "I6": {"Vzz_1e21_V_per_m2": -1.6, "asymmetry": 0.7, "isotope": "127I", "quadrupole_coupling_size_MHz": 26.6, "highest_NQR_line_MHz": 7.38}, "I7": {"Vzz_1e21_V_per_m2": -13.4, "asymmetry": 0.55, "isotope": "127I", "quadrupole_coupling_size_MHz": 222, "highest_NQR_line_MHz": 63.4}, "I8": {"Vzz_1e21_V_per_m2": -13.4, "asymmetry": 0.55, "isotope": "127I", "quadrupole_coupling_size_MHz": 223, "highest_NQR_line_MHz": 63.4}}}, "structure": {"cell": {"a": 22.19, "b": 4.765, "c": 14.889, "beta": 128.66}, "sites": [["Sr", "2a", 0, 0, 0], ["Sr", "2a", 0.1965, 0, 0.7173], ["Sr", "2a", 0.4825, 0, 0.6257], ["Sr", "2a", 0.6791, 0, 0.343], ["Hg", "2a", 0.3123, 0, 0.1429], ["I", "2a", 0.0099, 0, 0.5037], ["I", "2a", 0.0527, 0, 0.2606], ["I", "2a", 0.2999, 0, 0.4029], ["I", "2a", 0.3792, 0, 0.9405], ["I", "2a", 0.6267, 0, 0.0824], ["I", "2a", 0.669, 0, 0.8392], ["I", "2a", 0.7233, 0, 0.5966], ["I", "2a", 0.9562, 0, 0.7468]], "relaxed_in": "r²SCAN+rVV10", "starting_structure": "a calculated one from the Alexandria database"}, "ground_state": {"method": "r²SCAN+rVV10", "program": "dft", "energy_above_hull_meV_per_atom": 63, "magnetic_order": "none"}, "notes_on_the_results": {"notes": ["Where the asymmetry is near 1, Vzz's sign and axis say little."]}, "run_times": {"this_property": ["r²SCAN+rVV10 single point with electric field gradients (13 atoms, 81 k-points): 1.9 min on 4 vCPUs (Intel Xeon)."]}}